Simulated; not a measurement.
{"formula": "C13H14MnNO3", "space_group": "C2", "property": "band gap under pressure", "method": {"name": "r²SCAN+rVV10, from cells of slightly less and more volume with the shape and atoms relaxed, at 0 K", "program": "dft", "known_error": "In our tests of r²SCAN on nine mostly stiff crystals without moments, the gap's dE/d ln V was on average 1.0 eV from the measured one and its dE/dP 7 meV per GPa, though a soft crystal's error per GPa can be many times that."}, "notes": ["Its molecules, chains or layers are only weakly bound to one another, so the modulus, and any slope per GPa, is rough.", "The remaining notes are on the crystal's structure and ground state.", "In a crystal of molecules, the gap in r²SCAN+rVV10 was typically 35 to 45% narrower than by G₀W₀ in our tests."], "caution": "Some of these results are doubtful; see the notes after them.", "structure": {"cell": {"a": 13.1, "b": 7.367, "c": 12.888, "beta": 111.41}, "sites": [["N", "4c", 0.1044, 0.0019, 0.3379], ["H", "4c", 0.0271, 0.5534, 0.1459], ["H", "4c", 0.0203, 0.3245, 0.3768], ["H", "4c", 0.0682, 0.7916, 0.5935], ["H", "4c", 0.0742, 0.2335, 0.239], ["H", "4c", 0.0957, 0.0349, 0.1755], ["H", "4c", 0.0942, 0.1301, 0.9095], ["H", "4c", 0.1131, 0.0573, 0.6819], ["H", "4c", 0.1105, 0.3296, 0.5187], ["H", "4c", 0.1624, 0.3602, 0.4108], ["H", "4c", 0.1694, 0.781, 0.2818], ["H", "4c", 0.1709, 0.7635, 0.4193], ["H", "4c", 0.1711, 0.4207, 0.8753], ["H", "4c", 0.2206, 0.1291, 0.8104], ["H", "4c", 0.2277, 0.5681, 0.7118], ["Mn", "4c", 0.1344, 0.7995, 0.8349], ["C", "4c", 0.0167, 0.7045, 0.2919], ["C", "4c", 0.0181, 0.5846, 0.801], ["C", "4c", 0.0555, 0.0885, 0.2298], ["C", "4c", 0.0671, 0.0681, 0.8274], ["C", "4c", 0.0671, 0.709, 0.6624], ["C", "4c", 0.1017, 0.2873, 0.435], ["C", "4c", 0.1222, 0.8068, 0.3349], ["C", "4c", 0.1215, 0.0855, 0.4371], ["C", "4c", 0.1231, 0.5148, 0.8127], ["C", "4c", 0.1297, 0.8132, 0.9686], ["C", "4c", 0.1412, 0.0649, 0.772], ["C", "4c", 0.1527, 0.5921, 0.7263], ["C", "4c", 0.2235, 0.3315, 0.1064], ["O", "4c", 0.1274, 0.8157, 0.0579], ["O", "4c", 0.1292, 0.3524, 0.0663], ["O", "4c", 0.1549, 0.0006, 0.5257]], "relaxed_in": "r²SCAN+rVV10", "starting_structure": "a measured one from the Crystallography Open Database"}, "values": {"gap_slope_with_pressure_meV_per_GPa": 15.9, "gap_slope_with_log_volume_eV": -0.21, "least_direct_gap_slope_with_log_volume_eV": -0.2, "hydrostatic_bulk_modulus_GPa": 13.1}, "ground_state": {"method": "r²SCAN+rVV10", "program": "dft", "energy_above_hull_meV_per_atom": 229, "band_gap_eV": 3.6, "magnetic_order": "none"}, "notes_on_the_results": {"notes": ["With 2% less and more volume (steps of 0.02 in ln V), and the shape and atoms relaxed, the pressure changes by +0.29 and −0.24 GPa, which is a bulk modulus of 13.1 GPa. Each 1% of volume changes a by 0.36%, b by 0.32% and c by 0.32%, and the angles too.", "The r²SCAN+rVV10 gap changes by +5 meV when squeezed and by −3 meV when stretched, so dE/d ln V is −0.21 eV and dE/dP is 15.9 meV per GPa.", "The gap stays direct, so the least direct gap has nearly the same slope.", "A slope of under 1 eV in the volume is within the method's error, so even its sign is unsure."]}, "run_times": {"this_property": ["r²SCAN+rVV10 relaxation in a fixed cell, 9 runs (64 atoms, 64 k-points): from 38 s (1 step) to 2.4 min (9 steps) on 16 vCPUs (Intel Xeon), summing to 14 min.", "r²SCAN+rVV10 single point with band energies, 3 runs (64 atoms, bands at 15 k-points): from 24 s to 54 s (both of those: 18 k-points) on 16 vCPUs (Intel Xeon), summing to 1.8 min.", "Together these used 4.3 vCPU-hours."]}}